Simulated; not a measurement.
{"formula": "ScAl2", "space_group": "Fd-3m", "property": "vacancy", "of": {"defect": "Al vacancy", "charge": 0}, "method": {"name": "r²SCAN supercell, relaxed in a fixed cell", "program": "dft", "known_error": "In 25 pure metals the vacancy's energy was 0.3 eV from the measured one on average and up to 1.1 eV off; no alloy or metallic compound was checked, and of magnetic compounds only two oxides, whose O vacancies were 0.3 and 0.9 eV too high."}, "notes": ["It is in a supercell of 48 atoms that repeats every 10.7 Å.", "In the compound the chemical potential of Al is at most its element's, and wherever it is lower, the vacancy costs less by as much."], "caution": "The crystal's structure or ground state is in some doubt; see the notes after the results.", "structure": {"origin_choice": 2, "cell": {"a": 7.556}, "sites": [["Sc", "8a", 0.125, 0.125, 0.125], ["Al", "16d", 0.5, 0.5, 0.5]], "relaxed_in": "r²SCAN", "starting_structure": "a calculated one from the Materials Project"}, "values": {"formation_energy_with_its_atom_put_in_its_element_eV": 2.11, "the_same_with_no_atom_moved_eV": 2.24, "element_as": "fcc Al (space group Fm-3m)", "change_of_net_moment_muB": 0.0}, "ground_state": {"method": "r²SCAN", "program": "dft", "energy_above_hull_meV_per_atom": 0, "magnetic_order": "none"}, "notes_on_the_results": {"notes": ["Relaxing moves the nearest atoms: 6 Al by 0.07 Å inwards; 6 Sc by 0.06 Å outwards.", "A learned potential (PET-OMat) gave DFT its first guess, and found no other low minimum by pushing the atoms around this vacancy.", "The remaining notes are on the crystal's structure and ground state.", "Learned potentials relaxed some other structures of this formula and put them higher, and DFT didn't calculate them, so one may still be lower."]}, "run_times": {"this_property": ["The learned potential PET-OMat, relaxations of a supercell with a vacancy (47 atoms, 1 defect position): 29 s on 16 vCPUs (Intel Xeon).", "r²SCAN relaxation in a fixed cell, 2 runs (16 k-points): 9 s (48 atoms, 3 steps) and 11 s (47 atoms, 4 steps) on 16 vCPUs (AMD EPYC).", "r²SCAN single point, 3 runs (47 atoms): from 23 s (16 k-points, spin-polarised) to 32 s (6×6×6 k-mesh) on 16 vCPUs (AMD EPYC), summing to 81 s.", "r²SCAN single point, 3 runs: from 5 s (6 atoms, 128 k-points) to 22 s (47 atoms, 16 k-points) on 4 vCPUs (AMD EPYC), summing to 34 s.", "Together these used 37 vCPU-minutes.", "Its runs, timed or not, include those on the perfect crystal, but not any shared ones behind its element's energy."]}}